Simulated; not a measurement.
{"formula": "Nd7Pt3", "space_group": "P6_3mc", "property": "optical response and colour of a metal", "method": {"name": "r²SCAN", "program": "our DFT code", "known_error": "In our tests on 21 metals, its reflectance near 633 nm missed the measured one by 4 percentage points in the median, but by 19 to 28 in copper, TiN and AuAl₂, and in an earlier test by 38 in VN."}, "notes": ["The spectrum is that of independent particles, without local fields or spin–orbit coupling. The free electrons' damping isn't calculated, but taken as 0.1 eV. The transitions between bands are smeared by 0.1 eV, and their lifetimes, which would smooth peaks and dips, are left out.", "A reflectance is a flat surface's at normal incidence, and the colour is that of its mirror reflection in daylight. They and ε are means over polarisations. The film is free-standing and has that mean ε, and the sunlight is AM1.5G. The sphere is far smaller than the wavelength, and a value for a range is a mean over photon energy.", "The 4f electrons of Nd are held in the core, so every transition from or to them is missing.", "The lowest plasmon is taken as the first energy at which ε₁ rises through zero with an ε₂ under 2, or under 5 if that zero is sharp. The strongest peak of energy loss can lie far higher. Over 8 eV ε₁ often grazes zero, so the plasmon can be many eV wide, and another zero could have counted. Its energy hasn't been tested against measurement.", "The remaining notes are on the crystal's structure and ground state.", "Nd is calculated as trivalent, with its 4f electrons held in the core, so their moment and levels are left out. Its PAW file is pslibrary's, regenerated with an added f projector that was set by agreement with VASP.", "The ground state's values with spin–orbit coupling are our DFT code's without it, plus the changes that VASP finds in r²SCAN, since our DFT code can't add it with our PAW files that hold 4f electrons in the core."], "structure": {"cell": {"a": 10.162, "c": 6.478}, "sites": [["Nd", "2b", "1/3", "2/3", 0], ["Nd", "6c", 0.1267, 0.8733, 0.2118], ["Nd", "6c", 0.4631, 0.5369, 0.5166], ["Pt", "6c", 0.1892, 0.8108, 0.7666]], "relaxed_in": "r²SCAN", "starting_structure": "a calculated one from the Materials Project"}, "values": {"unscreened_plasma_energy_of_free_electrons_eV": 1.77, "least_unscreened_plasma_energy_over_polarisations_eV": 1.69, "polarisation_of_plasmon_and_onset": "along c", "lowest_plasmon_eV": 11.68, "interband_onset_eV": null, "reflectance_percent": {"450 nm": 57, "550 nm": 58, "633 nm": 60, "650 nm": 60}, "permittivity_at_633_nm": {"ε1": -6.4, "ε2": 18}, "interband_ε2": {"0.5 eV": 102, "0.75 eV": 57, "1 eV": 44, "1.25 eV": 33, "1.5 eV": 27, "2 eV": 18, "3 eV": 6.8, "5 eV": 7.1}, "plasmonic_quality_−ε1/ε2_at_633_nm": 0.35, "colour_CIELAB": {"L*": 81, "a*": -1, "b*": 2, "C*": 2}, "sunlight_absorbed_by_an_opaque_piece_percent": 38, "daylight_through_a_10_nm_film_percent": 26, "width_of_hyperbolic_range_eV": 0.0, "absorption_of_a_small_sphere_in_water_um2_per_um3": {"400 to 700 nm": 23, "700 to 1350 nm": 5.0}, "mean_interband_ε2_from_800_to_2500_nm": 48}, "ground_state": {"method": "r²SCAN", "program": "our DFT code", "energy_above_hull_meV_per_atom": 0, "magnetic_order_without_4f_moments": "none"}, "notes_on_the_results": {"notes": ["The free electrons' plasma energy is 1.77 eV (1.7 across c and 1.9 along c). The plasmon is given for light polarised along c, where the crystal conducts best. That polarisation's ε₁ first rises through zero at 3.18 eV, but with an ε₂ of 6.9 that is too damped to count as a plasmon. The lowest zero that is sharp, or has little loss, is the plasmon at 11.68 eV.", "Up to 8 eV, the mean ε₂ of the transitions between bands has a local peak of 9.7 at 3.9 eV. For light polarised along c, the ε₂ of the transitions between bands is already over 1 at 0.3 eV, the lowest energy that is looked at, so no onset is given. A clear window, in which it stays under 1 just above the plasmon, is looked for only where the plasmon lies under 5 eV.", "At 633 nm, depending on the polarisation, it reflects 62% across c and 56% along c, a contrast of 6 points.", "Between 0.5 and 5 eV, a small sphere of it in water absorbs with its most prominent peak at 3.05 eV, where its cross-section for each volume is 49 μm² per μm³ and ε is −2.6 + 6.4i for the polarisation that absorbs most. By 5 eV that cross-section has risen further, to 74. The sphere's plasmon needs ε₁ near −3.5 and a small ε₂.", "From 3.67 eV to 3.92 eV, ε₁ is negative for one polarisation and positive for another, and that is the widest of several such stretches. But to count as hyperbolic it has to be larger in size than ε₂ in both, and no such range is 0.05 eV wide. Within that stretch it comes nearest at 3.84 eV, where ε is 0.38 + 9.0i across c and −0.71 + 10i along c."]}, "run_times": {"this_property": ["Our DFT code, r²SCAN single point with independent-particle optics (20 atoms, 175 k-points, 257 empty bands, k·p interpolation between the k-points): 54 min on 16 vCPUs (AMD EPYC)."]}}